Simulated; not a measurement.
{"series": "Crystals of Al2 with 2 ligands bound by 1 C, 2 ligands bound by 1 Cl, 2 ligands bound by 1 N to 2 metal atoms", "what_changes": "the ligands, or the crystal's form", "about": "These values are gathered from the members' own records, and the series may have further members that aren't given here. A pair of members is compared in the methods that have both. The methods disagree on it if two put it in opposite orders, each by more than any stated margin, and it's otherwise too close to tell if one is within that margin. Signs are counted likewise. A percentage is null where the mean size is within the margin. Agreement between methods doesn't show that they're right.", "quantities": [{"quantity": "the static energy of sublimation, in kJ/mol", "methods_and_checks": ["Plane-wave PAW DFT in VASP 6.6.1, at 520 eV, without spin–orbit coupling. rev-vdW-DF2 relaxed the crystal, with its cell and in its starting symmetry unless a mode at Γ proved clearly unstable, and the free molecule. r²SCAN-D4, r²SCAN+rVV10 and, in all but the dearest crystals, PBE0-D4 are single points on those structures. The compound is taken to stay this crystal and to evaporate whole: melting, other crystal forms, the loss of a ligand and decomposition weren't calculated, so a value doesn't show that it can be sublimed. In a check against measurements, rev-vdW-DF2 met our marks for enthalpies and temperatures, but missed our mark for changes between like compounds. They're mostly halides, carbonyls, cyclopentadienyls and β-diketonates, with no amide or alkoxide. Some vibrations, single points and gases' shapes were redone after its first scores. On 69 measured crystals the enthalpy's mean error was 13% in rev-vdW-DF2, 13% in r²SCAN-D4, 19% in r²SCAN+rVV10 and 11% in PBE0-D4, with biases of +8%, +3%, +17% and +3%. Part of that is the measurements', as two of one compound differ by 13% on average, in the 39 that have several. In rev-vdW-DF2 the change between 92 like pairs was off by 14 kJ/mol (81% of its mean size), with the right sign in 40 of the 53 changes of 10 kJ/mol or more. On 29, the kelvins at which a measured pressure is reached were off by 8%, 12%, 8% and 12%, in that order of methods, and the pressures by a mean 1.0, 1.6, 1.0 and 1.7 powers of ten. For the 16 metal-organics, hypothetical packings included, log10 of the calculated pressure over the measured one averaged +1.2, +1.9, +0.1 and +2.4, and 9 M(acac)3's entropies of sublimation were 12 to 20% too high, which r²SCAN+rVV10's high enthalpies offset. Hypothetical packings were off by 24% in 25 enthalpies and 15% in 6 temperatures, in rev-vdW-DF2. The worst temperature, ZrBr4's, was off by -44%."], "members": [{"member": "Al2(tBu)2(NEtMe)2Cl2 (tBu is C[C-](C)C; NEtMe is CC[N-]C) in P-42_1c, COD 2204267", "rev-vdW-DF2": 126.5, "r²SCAN-D4": 109.0, "r²SCAN+rVV10": 125.6, "PBE0-D4": 104.2}, {"member": "Al2(NEt2)2(tBu)2Cl2 (NEt2 is CC[N-]CC; tBu is C[C-](C)C) in P-1, hypothetical, packed as its analogue in COD 4318027", "note": "Free Al2(NEt2)2(tBu)2Cl2 has 1 mode under 15 cm⁻¹ in size. Unless it's only a group's turning, such a mode swings too far in the harmonic model, and each may overstate the pressure two to four times.", "rev-vdW-DF2": 138.8, "r²SCAN-D4": 120.5, "r²SCAN+rVV10": 140.8, "PBE0-D4": 112.5}], "agreement": {"margin": 2.0, "all methods": {"on_each_member's_sign": {"agree": 2, "disagree": 0}, "on_each_pair's_order": {"agree": 1, "disagree": 0}}, "r²SCAN-D4 against rev-vdW-DF2": {"on_each_member's_sign": {"agree": 2, "disagree": 0}, "on_each_pair's_order": {"agree": 1, "disagree": 0}, "mean_difference": -17.9, "mean_absolute_difference_as_percent_of_the_mean_size": 13.5, "mean_absolute_difference_in_changes_between_members_as_percent_of_their_mean_size": 6.5}, "r²SCAN+rVV10 against rev-vdW-DF2": {"on_each_member's_sign": {"agree": 2, "disagree": 0}, "on_each_pair's_order": {"agree": 1, "disagree": 0}, "mean_difference": 0.55, "mean_absolute_difference_as_percent_of_the_mean_size": 1.1, "mean_absolute_difference_in_changes_between_members_as_percent_of_their_mean_size": 23.6}, "PBE0-D4 against rev-vdW-DF2": {"on_each_member's_sign": {"agree": 2, "disagree": 0}, "on_each_pair's_order": {"agree": 1, "disagree": 0}, "mean_difference": -24.3, "mean_absolute_difference_as_percent_of_the_mean_size": 18.3, "mean_absolute_difference_in_changes_between_members_as_percent_of_their_mean_size": 32.5}}}]}